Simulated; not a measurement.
{"formula": "LiBaAlBi2", "space_group": "I-4m2", "property": "refractive index and optical absorption", "method": {"name": "r²SCAN+rVV10 by independent particles, moved to HSE06's gap, without excitons, local fields, phonons or spin–orbit coupling", "program": "dft", "known_error": "In our test on PbTe, whose gap spin–orbit coupling nearly closes, this method falsely made it a solar cell of 28% efficiency."}, "notes": ["If p, d or f levels of Bi form a band edge, spin–orbit coupling mixes them, which can shrink the spread between polarisations.", "The remaining notes are on the crystal's structure and ground state.", "Without spin–orbit coupling, the gap in r²SCAN+rVV10 of a compound of Pb, Bi or Po can be far wider than the real one, as it is in PbTe and Bi₂Te₃.", "With spin–orbit coupling a gap in r²SCAN+rVV10 is usually too narrow, so it needn't be nearer the real one than the gap without."], "caution": "Some of these results are doubtful; see the notes after them.", "values": {"refractive_index_at_long_wavelengths": 4.15, "electronic_permittivity": 17.2, "refractive_index_at_589_nm": 4.02, "refractive_index_at_589_nm_by_polarisation": {"across c": 4.05, "along c": 4.19}, "birefringence_at_long_wavelengths": 0.651, "birefringence_at_589_nm": 0.135, "abbe_number": null, "onset_of_direct_absorption_at_1_per_μm_eV": 0.39, "onset_above_band_gap_eV": 0.09, "onset_of_direct_absorption_at_10_per_μm_eV": 1.3, "direct_absorption_at_589_nm_per_μm": 28, "efficiency_of_an_ideal_solar_cell_0.5_μm_thick_by_direct_absorption_percent": 5.0}, "structure": {"cell": {"a": 4.481, "c": 14.661}, "sites": [["Li", "2a", 0, 0, 0], ["Ba", "2c", 0, 0.5, 0.25], ["Al", "2b", 0, 0, 0.5], ["Bi", "4f", 0, 0.5, 0.6187]], "relaxed_in": "r²SCAN+rVV10", "starting_structure": "a guess, made by putting other elements into another crystal's structure, and relaxing or resizing it with learned potentials"}, "ground_state": {"method": "r²SCAN+rVV10", "program": "dft", "energy_above_hull_meV_per_atom": 0, "magnetic_order": "none"}, "notes_on_the_results": {"notes": ["Spin–orbit coupling takes much of HSE06's gap, so this spectrum, which lacks it, may be far from the real one.", "Every transition is moved up by 0.02 eV, which makes the least direct gap 0.30 eV, as in HSE06. That is also its band gap.", "The transition across r²SCAN+rVV10's least direct gap, at Γ, is allowed: its Kane energy 2|p|²/m is 4.73 eV, as a mean over polarisations (0.00 across c and 14 along c).", "Some polarisation reaches 1 per μm at 0.33 eV, and at 0.74 eV all of them do, a spread of 0.41 eV. By axis, it is first reached at 0.74 eV across c and 0.33 eV along c.", "Up to 7 eV, the mean ε₂, smoothed by 0.1 eV, has a peak of 23 at 2.8 eV.", "Light of 589 nm lies above the direct gap, so the index there is the real part of a complex one, which we haven't tested and which can change fast with the wavelength. The mean index rises by 0.3839 from 656 to 486 nm, for an Abbe number of 7.9, which doesn't count, since the crystal absorbs at or near those wavelengths.", "Sunlight (AM1.5G) offers 68.9 mA/cm² above the band gap of 0.30 eV, of which a film 500 nm thick on a mirror, with no reflection at its front, absorbs 65.9. With only the radiative loss of a perfect absorber with that gap, a film's efficiency would be 5.0%.", "Spin–orbit coupling, which is left out, leaves little or no band gap, and may move the onsets too. A solar cell's efficiency could be far from this one.", "The onsets share the error of HSE06's gap. In our tests on 27 semiconductors to which it gave under 1 eV, HSE06 missed the measured gap by 0.2 eV on average."]}, "run_times": {"this_property": ["HSE06 single point with band energies, 3 runs (5 atoms, 147 k-points): from 14 s to 28 s (both of those: bands at 3 k-points) on 16 vCPUs, summing to 59 s.", "r²SCAN+rVV10 single point with independent-particle optics (5 atoms, 243 k-points, 55 bands, k·p interpolation between the k-points): 34 s on 4 vCPUs (Intel Xeon).", "r²SCAN+rVV10 single point with independent-particle optics (5 atoms, 243 k-points, 1 k-point for the optics, 13 empty bands): 21 s on 4 vCPUs (Intel Xeon).", "Together these used 19 vCPU-minutes."]}}